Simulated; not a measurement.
{"formula": "GeIrS", "space_group": "P2_1/c", "property": "band gap", "method": {"name": "HSE06, without phonons or spin–orbit coupling, but for the values that name the coupling", "program": "dft", "known_error": "In our tests on nine compounds of Pd, Pt or Ir without moments, none an oxide, fluoride or chloride, HSE06 missed the measured gap by 0.3 eV on average, either way."}, "notes": ["In our tests on eight semiconductors of Ru or Ir, HSE06's gaps were 0.3 eV wider than measured on average, and r²SCAN's were the nearer in six.", "HSE06's band edges were sought on its k-mesh, at points where the ground state's bands lie at or near their edges, and where its own levels pointed to a narrower gap. So a place that symmetry doesn't fix is usually taken from those bands, and is only rough.", "The change that spin–orbit coupling makes to the gap is from HSE06 made self-consistent with it.", "Coordinates of k are in the reciprocal axes of the conventional cell."], "values": {"band_gap_eV": 1.51, "gap_type": "indirect", "valence_top_at": "zone-boundary point k = (0.5, 0, 0)", "conduction_bottom_at": "near k = (0.1, 0.38, −0.36)", "least_direct_gap_eV": 1.8, "least_direct_gap_at": "zone-boundary point k = (0, 0.5, 0.5)", "band_gap_with_spin_orbit_eV": 1.49, "least_direct_gap_with_spin_orbit_eV": 1.65}, "structure": {"cell": {"a": 5.955, "b": 5.985, "c": 6.099, "beta": 112.92}, "sites": [["Ge", "4e", 0.1631, 0.1347, 0.3194], ["Ir", "4e", 0.2376, 0.5028, 0.2111], ["S", "4e", 0.3406, 0.6169, 0.6289]], "relaxed_in": "r²SCAN", "starting_structure": "a guess, made by putting other elements into a known structure and scaling its cell"}, "ground_state": {"method": "r²SCAN", "program": "dft", "energy_above_hull_meV_per_atom": 0, "band_gap_eV": 1.0, "band_gap_with_spin_orbit_eV": 0.98, "magnetic_order": "none"}, "run_times": {"this_property": ["HSE06 single point with band energies, 2 runs (12 atoms): 15 s (3×3×3 k-mesh, bands at 3 k-points) and 34 s (80 k-points, bands at 5 k-points) on 16 vCPUs (AMD EPYC).", "HSE06+SOC single point with band energies (12 atoms, 3×3×3 k-mesh, bands at 3 k-points): 99 s on 16 vCPUs (AMD EPYC).", "Together these used 39 vCPU-minutes."]}}